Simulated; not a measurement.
{"formula": "Y4Ag3Al", "space_group": "Pmm2", "property": "magnetic ground state among collinear orders", "method": {"name": "r²SCAN", "program": "dft", "known_error": "On metals with no moment on V to Ni or in an f shell in our tests, it told rightly whether a magnet has a net moment or is an antiferromagnet in 4 of 7, gave moments to 7 of 18 that have no magnetic order, and made weak magnets' moments several times too large. Its competing phases and elements may have used any of our builds. Put on one zero, their energies agreed within 0.13 meV per atom in nine of ten, but about one magnetic run in fifty ended in another state."}, "notes": ["The moments are spins alone, and a site's is that within a sphere whose radius is about 0.4 of its atom's shortest bond.", "A label such as Y1 counts that element's sites, in the structure's order.", "The polarisation is averaged over about 0.1 eV."], "caution": "Some of these results are doubtful; see the notes after them.", "structure": {"cell": {"a": 3.746, "b": 4.687, "c": 11.267}, "sites": [["Y", "1a", 0, 0, 0], ["Y", "1b", 0, 0.5, 0.2986], ["Y", "1c", 0.5, 0, 0.5067], ["Y", "1d", 0.5, 0.5, 0.7916], ["Ag", "1a", 0, 0, 0.725], ["Ag", "1b", 0, 0.5, 0.571], ["Ag", "1c", 0.5, 0, 0.2215], ["Al", "1d", 0.5, 0.5, 0.0743]], "relaxed_in": "r²SCAN", "starting_structure": "a calculated one from the Alexandria database"}, "values": {"magnetic_order": "ferromagnetic", "kind_of_order_is_decided_in_this_method": false, "net_moment_μB_per_formula_unit": 0.53, "magnetisation_T": 0.031, "site_moments_μB": {"Y1": 0.09, "Y2": 0.06, "Y4": 0.05}, "spin_polarisation_at_fermi_level_percent": 0, "list_of_orders": [{"order": "parallel spins", "energy_meV_per_magnetic_atom": 0}, {"order": "no moments", "energy_meV_per_magnetic_atom": 2.8}]}, "ground_state": {"method": "r²SCAN", "program": "dft", "energy_above_hull_meV_per_atom": 42}, "notes_on_the_results": {"notes": ["By their coarse meshes of k-points, the list's energies can be several meV off.", "Another structure of this formula, one from Alexandria in space group P4/mmm, lies 36 meV per atom below the crystal.", "The magnetic order is undecided, since the lowest states are too close to rank with confidence. One of them has no moments, and the values are for another. DFT often gives a metal weak moments that the real one lacks, so this one's may not be real.", "No state is clearly lower than this one, of those found from seven collinear starts. The list's distances and energies, per magnetic atom, are from rougher runs with fewer k-points, on the structure relaxed from parallel spins. With the full k-points, and relaxed only where that promised a gain, the best other state lies 3.1 meV per magnetic atom higher. Most of the moment lies outside the spheres of the atoms that count as magnetic, so these energies aren't couplings between those atoms' spins. One rougher run, whose opposed spins are slight within the atomic spheres, ended 0.2 meV per magnetic atom above parallel spins, and isn't counted among the other states. The atoms that count as magnetic here are half of the Y."]}}